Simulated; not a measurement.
{"formula": "TaAlB4", "space_group": "Immm", "property": "plasma frequency and Fermi velocity", "method": {"name": "r²SCAN", "program": "The DFT code and BoltzTraP2 26.3.1", "known_error": "In our tests on 28 metals, its plasma frequencies missed the measured ones by 13% in the median and were mostly too high, most of all in the magnets Fe and FeSn, at 1.7 and 2.6 times the measured."}, "notes": ["BoltzTraP2 interpolated the bands from 6141 irreducible k-points. The sums over the Fermi surface are at 300 K, without spin–orbit coupling. The plasma frequency is Drude's, unscreened. All electrons are taken to have one mean free path λ, which isn't calculated. Correlations that make electrons heavier are left out."], "structure": {"cell": {"a": 2.988, "b": 5.181, "c": 6.859}, "sites": [["Ta", "2a", 0, 0, 0], ["Al", "2c", 0.5, 0.5, 0], ["B", "8l", 0, 0.3351, 0.2447]], "relaxed_in": "r²SCAN", "starting_structure": "a calculated one from the Alexandria database"}, "values": {"plasma_frequency_eV": 5.12, "rms_fermi_velocity_1e5_m_per_s": 7.73, "resistivity_times_mean_free_path_1e-16_ohm_m2": 15.7, "lowest_plasma_frequency_eV": 4.96, "highest_plasma_frequency_eV": 5.38, "resistivity_times_mean_free_path_along_best_axis_1e-16_ohm_m2": 14.2, "resistivity_times_mean_free_path_along_worst_axis_1e-16_ohm_m2": 17.2}, "ground_state": {"method": "r²SCAN", "program": "dft", "energy_above_hull_meV_per_atom": 58, "magnetic_order": "none"}, "notes_on_the_results": {"notes": ["The plasma frequency is 5.38 eV along c, 5.01 along b and 4.96 along a, with a root mean square of 5.12. On their own k-mesh, these sums have 0.15 states per eV and atom at the Fermi level.", "The resistivity times λ is 14.2 × 10⁻¹⁶ Ω m² along c, 16.0 along a and 17.2 along b, with a harmonic mean of 15.7.", "The remaining notes are on the crystal's structure and ground state.", "Another structure of this formula, one from OQMD in space group P6/mmm, lies 12 meV per atom below the crystal."]}, "run_times": {"this_property": ["r²SCAN single point with band energies, 4 runs (6 atoms, 864 k-points): from 8 s to 13 s (both of those: bands at 320 k-points) on 4 vCPUs (AMD EPYC), summing to 40 s.", "r²SCAN single point with band energies, 4 runs (6 atoms, 864 k-points): from 5 s (bands at 645 k-points) to 12 s (bands at 3,071 k-points) on 16 vCPUs (AMD EPYC), summing to 34 s.", "BoltzTraP2, band interpolation and Boltzmann transport, 3 runs (6 atoms, 3 bands): from 7 s (645 irreducible k-points) to 19 s (1,976 irreducible k-points) on 4 vCPUs, summing to 34 s.", "BoltzTraP2, band interpolation and Boltzmann transport (6 atoms, 3 bands, 6,141 irreducible k-points): 1.8 min on 32 vCPUs (AMD EPYC).", "Together these used 71 vCPU-minutes."]}}